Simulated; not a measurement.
{"formula": "Ba2InGa4Al3", "space_group": "P-4m2", "property": "optical response and colour of a metal", "method": {"name": "r²SCAN", "program": "dft", "known_error": "In our tests on 21 metals, its reflectance near 633 nm missed the measured one by 4 percentage points in the median, but by 19 to 28 in copper, TiN and AuAl₂, and in an earlier test by 38 in VN."}, "notes": ["The spectrum is that of independent particles, without local fields or spin–orbit coupling. The free electrons' damping isn't calculated, but taken as 0.1 eV. The transitions between bands are smeared by 0.1 eV, and their lifetimes, which would smooth peaks and dips, are left out.", "A reflectance is a flat surface's at normal incidence, and the colour is that of its mirror reflection in daylight. They and ε are means over polarisations. The film is free-standing and has that mean ε, and the sunlight is AM1.5G. The sphere is far smaller than the wavelength, and a value for a range is a mean over photon energy.", "The lowest plasmon is taken as the first energy at which ε₁ rises through zero with an ε₂ under 2, or under 5 if that zero is sharp. The strongest peak of energy loss can lie far higher. Over 8 eV ε₁ often grazes zero, so the plasmon can be many eV wide, and another zero could have counted. Its energy hasn't been tested against measurement."], "values": {"unscreened_plasma_energy_of_free_electrons_eV": 4.24, "least_unscreened_plasma_energy_over_polarisations_eV": 2.29, "polarisation_of_plasmon_and_onset": "across c", "lowest_plasmon_eV": 11.77, "interband_onset_eV": null, "reflectance_percent": {"450 nm": 64, "550 nm": 60, "633 nm": 58, "650 nm": 57}, "permittivity_at_633_nm": {"ε1": 4.9, "ε2": 31}, "interband_ε2": {"0.5 eV": 36, "0.75 eV": 28, "1 eV": 20, "1.25 eV": 21, "1.5 eV": 26, "2 eV": 30, "3 eV": 18, "5 eV": 4.6}, "colour_CIELAB": {"L*": 82, "a*": 0, "b*": -3, "C*": 3}, "sunlight_absorbed_by_an_opaque_piece_percent": 39, "daylight_through_a_10_nm_film_percent": 14, "width_of_hyperbolic_range_eV": 0.0, "absorption_of_a_small_sphere_in_water_um2_per_um3": {"400 to 700 nm": 10, "700 to 1350 nm": 4.8}, "mean_interband_ε2_from_800_to_2500_nm": 25}, "structure": {"cell": {"a": 4.616, "c": 11.05}, "sites": [["Ba", "2g", 0, 0.5, 0.258], ["In", "1a", 0, 0, 0], ["Ga", "1c", 0.5, 0.5, 0.5], ["Ga", "1d", 0, 0, 0.5], ["Ga", "2g", 0, 0.5, 0.8599], ["Al", "1b", 0.5, 0.5, 0], ["Al", "2g", 0, 0.5, 0.6226]], "relaxed_in": "r²SCAN", "starting_structure": "a calculated one from the Alexandria database"}, "ground_state": {"method": "r²SCAN", "program": "dft", "energy_above_hull_meV_per_atom": 23, "magnetic_order": "none"}, "notes_on_the_results": {"notes": ["The free electrons' plasma energy is 4.24 eV (4.9 across c and 2.3 along c). The plasmon is given for light polarised across c, where the crystal conducts best. That polarisation's ε₁ first rises through zero at 1.31 eV, but with an ε₂ of 18 that is too damped to count as a plasmon. The lowest zero that is sharp, or has little loss, is the plasmon at 11.77 eV.", "Up to 8 eV, the mean ε₂ of the transitions between bands has a local peak of 30 at 2.0 eV. For light polarised across c, the ε₂ of the transitions between bands is already over 1 at 0.3 eV, the lowest energy that is looked at, so no onset is given. A clear window, in which it stays under 1 just above the plasmon, is looked for only where the plasmon lies under 5 eV.", "The absorption of a small sphere of it in water has no strong, clear peak between 0.5 and 5 eV, but rises to 95 μm² per μm³ by 5 eV. The sphere's plasmon needs ε₁ near −3.5 and a small ε₂.", "From 0.46 eV to 1.30 eV, ε₁ is negative for one polarisation and positive for another, and that is the widest of several such stretches. But to count as hyperbolic it has to be larger in size than ε₂ in both, and no such range is 0.05 eV wide. Within that stretch it comes nearest at 0.69 eV, where ε is −45 + 45i across c and 16 + 16i along c."]}, "run_times": {"this_property": ["r²SCAN single point with independent-particle optics (10 atoms, 256 k-points, 128-point k-mesh for the optics, 124 bands, k·p interpolation between the k-points): 1.9 min on 4 vCPUs (AMD EPYC)."]}}